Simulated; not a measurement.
{"formula": "Hf3SiN", "space_group": "Cmcm", "property": "optical response and colour of a metal", "method": {"name": "r²SCAN", "program": "dft", "known_error": "In our tests on 21 metals, its reflectance near 633 nm missed the measured one by 4 percentage points in the median, but by 19 to 28 in copper, TiN and AuAl₂, and in an earlier test by 38 in VN."}, "notes": ["The spectrum is that of independent particles, without local fields or spin–orbit coupling. The free electrons' damping isn't calculated, but taken as 0.1 eV. The transitions between bands are smeared by 0.1 eV, and their lifetimes, which would smooth peaks and dips, are left out.", "A reflectance is a flat surface's at normal incidence, and the colour is that of its mirror reflection in daylight. They and ε are means over polarisations. The film is free-standing and has that mean ε, and the sunlight is AM1.5G. The sphere is far smaller than the wavelength, and a value for a range is a mean over photon energy.", "The lowest plasmon is taken as the first energy at which ε₁ rises through zero with an ε₂ under 2, or under 5 if that zero is sharp. The strongest peak of energy loss can lie far higher. Over 8 eV ε₁ often grazes zero, so the plasmon can be many eV wide, and another zero could have counted. Its energy hasn't been tested against measurement."], "values": {"unscreened_plasma_energy_of_free_electrons_eV": 3.57, "least_unscreened_plasma_energy_over_polarisations_eV": 2.58, "polarisation_of_plasmon_and_onset": "along a", "lowest_plasmon_eV": 19.24, "interband_onset_eV": null, "reflectance_percent": {"450 nm": 43, "550 nm": 48, "633 nm": 49, "650 nm": 50}, "permittivity_at_633_nm": {"ε1": 1.7, "ε2": 17}, "interband_ε2": {"0.5 eV": 49, "0.75 eV": 34, "1 eV": 30, "1.25 eV": 26, "1.5 eV": 22, "2 eV": 17, "3 eV": 13, "5 eV": 9.0}, "colour_CIELAB": {"L*": 75, "a*": 0, "b*": 4, "C*": 4}, "sunlight_absorbed_by_an_opaque_piece_percent": 46, "daylight_through_a_10_nm_film_percent": 29, "width_of_hyperbolic_range_eV": 0.0, "absorption_of_a_small_sphere_in_water_um2_per_um3": {"400 to 700 nm": 16, "700 to 1350 nm": 6.0}, "mean_interband_ε2_from_800_to_2500_nm": 31}, "structure": {"cell": {"a": 3.405, "b": 10.983, "c": 8.46}, "sites": [["Hf", "4c", 0, 0.0579, 0.25], ["Hf", "8f", 0, 0.3674, 0.054], ["Si", "4c", 0, 0.7453, 0.25], ["N", "4a", 0, 0, 0]], "relaxed_in": "r²SCAN", "starting_structure": "a calculated one, made by putting other elements into a structure from the Materials Project or the Crystallography Open Database and relaxing it with the learned potential PET-OMat"}, "ground_state": {"method": "r²SCAN", "program": "dft", "energy_above_hull_meV_per_atom": 0, "magnetic_order": "none"}, "notes_on_the_results": {"notes": ["The free electrons' plasma energy is 3.57 eV (4.6 along a, 2.6 along b and 3.2 along c). The plasmon is given for light polarised along a, where the crystal conducts best. That polarisation's ε₁ first rises through zero at 1.48 eV, but with an ε₂ of 17 that is too damped to count as a plasmon. The lowest zero that is sharp, or has little loss, is the plasmon at 19.24 eV.", "For light polarised along a, the ε₂ of the transitions between bands is already over 1 at 0.3 eV, the lowest energy that is looked at, so no onset is given. A clear window, in which it stays under 1 just above the plasmon, is looked for only where the plasmon lies under 5 eV.", "At 633 nm, depending on the polarisation, it reflects 49% along a, 48% along b and 52% along c, a contrast of 4 points.", "The absorption of a small sphere of it in water has no strong, clear peak between 0.5 and 5 eV, but rises to 51 μm² per μm³ by 5 eV. The sphere's plasmon needs ε₁ near −3.5 and a small ε₂.", "From 0.54 eV to 1.77 eV, ε₁ is negative for one polarisation and positive for another, and that is the widest of several such stretches. But to count as hyperbolic it has to be larger in size than ε₂ in both, and no such range is 0.05 eV wide. Within that stretch it comes nearest at 0.92 eV, where ε is −18 + 24i along a, 6.6 + 39i along b and 11 + 32i along c."]}, "run_times": {"this_property": ["r²SCAN single point with independent-particle optics (10 atoms, 432 k-points, 78 empty bands): 81 min on 4 vCPUs (AMD EPYC)."]}}